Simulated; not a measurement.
{"formula": "In2PaBr4Cl2", "space_group": "C2/m", "property": "relaxed structure and formation energy", "method": {"name": "r²SCAN+rVV10", "program": "dft", "known_error": "On compounds of Pa to Cm in our tests, with or without rVV10, it missed over 50 measured formation enthalpies by 0.07 to 0.08 eV per atom and 147 volumes by 2.2% on average. Its competing phases and elements may have used any of our builds. Put on one zero, their energies agreed within 0.13 meV per atom in nine of ten, but about one magnetic run in fifty ended in another state."}, "notes": ["The values with spin–orbit coupling rest on a further run, with no atom moved and the spins started along c. All the others leave it out. With Pa to Cm we haven't tested the coupling's effect on the formation energy against measurement, and it can differ much between functionals and between programs.", "The hull is built from a list of measured and predicted phases of these elements, in the same method. Most of those were relaxed by a learned potential and then loosely by DFT, which in a few left the potential's cell as it was.", "In our tests the cohesive energies of Th to Cm missed by up to 1 eV per atom.", "Our list of phases has no other structure of this formula, so none was compared.", "Few compounds of Pa have been made, so a missing competing phase is likelier than usual.", "A partly filled 5f shell has several states in r²SCAN, and a calculation can end in one that is up to 0.1 eV per atom above the lowest, with another gap and another ranking of the magnetic orders.", "The moments on protactinium are the spins alone, without the orbital moment, which opposes the spin and is usually as large or larger. The real moments on protactinium, and their order, may be quite different, or they may vanish.", "Protactinium has no stable isotope, so this crystal is radioactive.", "With spin–orbit coupling a gap in r²SCAN+rVV10 is usually too narrow, so it needn't be nearer the real one than the gap without.", "r²SCAN+rVV10 can choose the wrong magnetic order, or give one to a crystal that really has none."], "caution": "Some of these results are doubtful; see the notes after them.", "values": {"formation_energy_eV_per_atom": -1.421, "energy_above_hull_meV_per_atom": 22, "cohesive_energy_eV_per_atom": 3.72, "band_gap_eV": 1.15, "gap_is_direct": false, "least_direct_gap_eV": 1.17, "density_g_per_cm3": 4.75, "volume_Å3_per_atom": 33.09, "magnetic_order": "ferromagnetic", "kind_of_order_is_decided_in_this_method": false, "net_moment_μB_per_formula_unit": 1.0, "formation_energy_with_spin_orbit_eV_per_atom": -1.415, "band_gap_with_spin_orbit_eV": 0.97, "dimensions_of_bonding": 3, "is_polar": false, "nearest_neighbours_Å": {"Pa–Cl": 2.6, "Pa–Br": 2.81, "In–Cl": 3.17}, "neighbours": {"In": "1 Cl at 3.17 Å and 4 Br (2 at 3.26 and 2 at 3.41 Å) [4 more Br at 4.08 to 4.15 Å]", "Pa": "2 Cl at 2.60 Å and 4 Br at 2.81 Å [PaCl₂Br₄ octahedron]", "Br": "1 Pa at 2.81 Å and 2 In at 3.26 and 3.41 Å", "Cl": "1 Pa at 2.60 Å and 1 In at 3.17 Å"}, "lowest_mixture_of_other_formulas": [{"formula": "In2PaBr6", "space_group": "P2_1/c", "share_of_atoms": 0.5, "formation_energy_eV_per_atom": -1.282, "structure_is_from": "Alexandria"}, {"formula": "PaCl4", "space_group": "I4_1/amd", "share_of_atoms": 0.278, "formation_energy_eV_per_atom": -2.295, "structure_is_from": "the Materials Project"}, {"formula": "InBr", "space_group": "Cmcm", "share_of_atoms": 0.222, "formation_energy_eV_per_atom": -0.741, "structure_is_from": "the Materials Project"}], "energy_above_that_mixture_meV_per_atom": 22}, "structure": {"cell": {"a": 12.544, "b": 7.614, "c": 6.279, "beta": 96.66}, "sites": [["In", "4i", 0.3161, 0, 0.744], ["Pa", "2a", 0, 0, 0], ["Br", "8j", 0.1148, 0.2591, 0.8031], ["Cl", "4i", 0.1503, 0, 0.3228]], "relaxed_in": "r²SCAN+rVV10", "before_relaxation": {"source": "a calculated one from the Alexandria database", "space_group": "C2/m", "cell": {"a": 13.476, "b": 7.934, "c": 7.125, "beta": 108.38}, "sites": [["In", "4i", 0.2762, 0, 0.7887], ["Pa", "2a", 0, 0, 0], ["Br", "8j", 0.0934, 0.2475, 0.8232], ["Cl", "4i", 0.169, 0, 0.3091]]}}, "notes_on_the_results": {"notes": ["DFT reaches this structure both by itself and after a learned potential has taken the relaxation's first steps. No distortion of lower symmetry was looked for, except any that an order of spins or orbitals brings, so the crystal may be unstable against one.", "Another state ties with parallel spins, which are shown by convention.", "The lowest orders that were compared lie within 1 meV per magnetic atom of each other, so in this method the crystal would order only below about 10 K, if at all, unless other pairs of spins couple more strongly.", "The crystal's relaxation moved far from the starting structure.", "Through its 4 Br and 1 Cl, In shares edges with 2 In and 1 Pa, and corners with 3 Pa. Through its 4 Br and 2 Cl, Pa shares edges with 2 In, and corners with 6 In.", "The formation energy is relative to fcc In, tetragonal Pa, solid Br₂ and Cl₂ molecules.", "The magnetic order is undecided, since the lowest states are too close to rank with confidence.", "The gap depends on the order: in r²SCAN+rVV10 and on the same k-points, another state, with opposed spins and no net moment, has a gap that is 0.07 eV wider.", "The band gap is indirect, from Γ to the zone-boundary point k = (1, 0, 0). Both edges of the gap belong to the majority spin. The least direct gap within one spin lies at the zone-boundary point k = (1, 0, 0). r²SCAN puts the filled 5f levels of protactinium too high and the empty ones too low, so the real gap may be much wider than r²SCAN's, as it was by 1.5 to 2 eV in our tests of three dioxides. Here k is in the reciprocal axes of the conventional cell."]}, "run_times": {"relaxation_and_ground_state": ["The learned potential PET-MAD, first guess at the structure, which DFT may not use (9 atoms): 15 s on 4 vCPUs (Intel Xeon).", "r²SCAN+rVV10 single point, 9 runs: from 4 s (9 atoms, 24 k-points, light settings) to 20 s (9 atoms, 30 k-points, spin-polarised) on 4 vCPUs, summing to 1.7 min.", "r²SCAN+rVV10 single point, 10 runs (spin-polarised, light settings): from 6 s (18 atoms, 15 k-points) to 12 s (18 atoms, 30 k-points) on 16 vCPUs (Intel Xeon), summing to 96 s.", "r²SCAN+rVV10 relaxation, 6 runs (spin-polarised): from 7 s (9 atoms, 24 k-points, 2 steps) to 22 s (9 atoms, 30 k-points, 10 steps) on 16 vCPUs, summing to 95 s.", "r²SCAN+rVV10 single point with band energies, 2 runs (9 atoms, 144 k-points, spin-polarised): 23 s (bands at 78 k-points) and 23 s (bands at 10 k-points) on 16 vCPUs (Intel Xeon).", "r²SCAN+rVV10 single point with band energies (9 atoms, 24 k-points, bands at 15 k-points, spin-polarised): 9 s on 4 vCPUs (AMD EPYC).", "r²SCAN+rVV10+SOC single point with band energies, 2 runs (9 atoms, 24 k-points): 8 s (bands at 15 k-points) and 28 s (with a search for the band edges over many further k-points) on 16 vCPUs.", "Together these used 81 vCPU-minutes."]}}